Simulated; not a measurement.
{"material": "Ru(0001) on Sr-ended SrVO₃(001) (cubic perovskite structure)", "family": "metal films on metallic oxides", "design": {"metal": "Ru(0001)", "substrate": "SrVO3(001):Sr"}, "interface": "Ru(0001) on Sr-ended SrVO₃(001) (cubic perovskite structure)", "metal_structure": "hcp", "model": "A clean film on a clean face, at 0 K. It is strained to a common cell with at least six of its atoms to a layer, and never to a smaller one or a multiple of that, even where the two lattices match, so it usually meets the face at many different sites. The work of adhesion is the work to part them, or twice the metal's surface energy if that is less. The contact angle follows from it by the Young–Dupré equation.", "method": "r²SCAN+rVV10 with PAW, in the DFT code. The learned potential PET-MAD searched for the face's reconstruction and the film's placing, and DFT relaxed the lowest that it found, with the ceramic's lower half held and the film's outer layers rigid. There is no dipole correction. Each material's crystal, the ceramic's surface energy and the metal's were calculated once beforehand, and aren't among this design's timed runs. The crystals are from the DFT code, and a surface energy whose method isn't given above is from the DFT code.", "check_against_measurements": {"summary": "No measurement of wetting was found for these crystals, so the values are unchecked. On insulating oxides and halides, the same method's changes were 0.73 J/m² off, against 0.84 for predicting none.", "properties": {}}, "known_limit": "There is no Hubbard U, and no spin unless the metal is a magnet, so the oxide's metal ions at the cut face may be poorly described.", "warnings": ["This face's ending names its highest atoms, or an ionic crystal's highest cation, which needn't make up its whole outer plane."], "work_of_adhesion_J_per_m2": 1.25, "work_to_part_J_per_m2": 1.25, "work_to_part_before_sides_relax_J_per_m2": 1.57, "work_to_part_by_PET_MAD_J_per_m2": 0.84, "given_back_as_sides_relax_J_per_m2": {"film": 0.01, "ceramic": 0.32}, "contact_angle_degrees": 128, "metal_surface_energy_J_per_m2": 3.24, "ceramic_surface_energy_mean_of_both_faces_J_per_m2": 1.51, "first_layer_above_highest_ceramic_atom_angstrom": 3.22, "first_layer_to_nearest_ceramic_atom": {"Ru–Sr": {"least_angstrom": 3.27, "mean_angstrom": 3.57, "film_atoms": 12, "film_atoms_near_the_least": 8, "near_means_within_angstrom": 0.35}, "Ru–O": {"least_angstrom": 3.3, "mean_angstrom": 3.65, "film_atoms": 12, "film_atoms_near_the_least": 7, "near_means_within_angstrom": 0.35}, "Ru–V": {"least_angstrom": 5.08, "mean_angstrom": 5.32, "film_atoms": 12, "film_atoms_near_the_least": 10, "near_means_within_angstrom": 0.35}}, "in_the_top_angstrom_of_a_cell_of_the_bare_face": "1 O and 1 Sr", "area_angstrom2": 72.9, "film_principal_strains": [0.0015, -0.0363], "angle_as_laid_between_film_shortest_in_plane_bond_and_face_shortest_repeat_degrees": 14.0, "k_mesh": [5, 2, 1], "crystals": ["SrVO₃ is indexed in Pm-3m, with a = 3.818 Å, as DFT relaxed it. It started from the Crystallography Open Database's entry 1512117, which PET-MAD relaxed first."], "structure_relaxed_by_PET_MAD": {"cell_angstrom": [[3.818, 3.818, 0.0], [-11.453, 7.636, 0.0], [0.0, 0.0, 30.165]], "elements": ["Sr", "Sr", "Sr", "Sr", "Sr", "O", "O", "O", "O", "O", "V", "V", "V", "V", "V", "O", "O", "O", "O", "O", "O", "O", "O", "O", "O", "Sr", "Sr", "Sr", "Sr", "Sr", "O", "O", "O", "O", "O", "V", "V", "V", "V", "V", "O", "O", "O", "O", "O", "O", "O", "O", "O", "O", "Sr", "Sr", "Sr", "Sr", "Sr", "O", "O", "O", "O", "O", "V", "V", "V", "V", "V", "O", "O", "O", "O", "O", "O", "O", "O", "O", "O", "Ru", "Ru", "Ru", "Ru", "Ru", "Ru", "Ru", "Ru", "Ru", "Ru", "Ru", "Ru", "Ru", "Ru", "Ru", "Ru", "Ru", "Ru", "Ru", "Ru", "Ru", "Ru", "Ru", "Ru", "Ru", "Ru", "Ru", "Ru", "Ru", "Ru", "Ru", "Ru", "Ru", "Ru", "Ru", "Ru", "Ru", "Ru", "Ru", "Ru", "Ru", "Ru", "Ru", "Ru", "Ru", "Ru", "Ru", "Ru"], "positions_angstrom": [[-7.639, 7.647, 15.065], [-3.824, 3.834, 15.061], [-3.83, 7.65, 15.097], [-7.639, 11.466, 15.068], [-0.002, 3.829, 15.095], [-5.726, 5.732, 14.994], [-1.916, 1.92, 14.997], [-1.913, 5.733, 14.994], [-5.727, 9.546, 14.99], [-9.542, 9.549, 14.996], [-5.731, 5.734, 13.192], [-1.914, 1.919, 13.198], [-1.914, 5.736, 13.195], [-5.729, 9.551, 13.193], [-9.549, 9.554, 13.196], [-7.636, 5.733, 13.143], [-0.002, 5.734, 13.145], [-3.819, 5.733, 13.142], [-7.637, 9.55, 13.143], [-0.001, 1.916, 13.151], [-5.728, 7.641, 13.142], [-1.913, 3.824, 13.144], [-5.73, 3.823, 13.142], [-9.547, 7.641, 13.145], [1.908, 3.824, 13.15], [-7.639, 7.64, 11.219], [-3.819, 3.82, 11.22], [-3.82, 7.638, 11.221], [-0.003, 0.004, 11.22], [-0.003, 3.822, 11.222], [-5.728, 5.729, 11.225], [-1.909, 1.91, 11.226], [-1.908, 5.729, 11.223], [-5.728, 9.548, 11.223], [1.906, 1.913, 11.226], [-5.727, 5.727, 9.314], [-1.909, 1.909, 9.314], [-1.909, 5.727, 9.314], [-5.727, 9.545, 9.314], [1.909, 1.909, 9.314], [-7.636, 5.727, 9.314], [0.0, 5.727, 9.314], [-3.818, 5.727, 9.314], [-7.636, 9.545, 9.314], [0.0, 1.909, 9.314], [-5.727, 7.636, 9.314], [-1.909, 3.818, 9.314], [-5.727, 3.818, 9.314], [-9.545, 7.636, 9.314], [1.909, 3.818, 9.314], [-7.633, 7.635, 7.322], [-3.815, 3.817, 7.322], [-3.815, 7.635, 7.322], [-11.451, 7.635, 7.322], [0.003, 3.817, 7.322], [-5.725, 5.724, 7.396], [-1.907, 1.906, 7.396], [-1.907, 5.724, 7.396], [-5.725, 9.542, 7.396], [-9.543, 9.542, 7.396], [-5.725, 5.73, 5.61], [-1.907, 1.912, 5.61], [-1.907, 5.73, 5.61], [-5.725, 9.548, 5.61], [1.911, 1.912, 5.61], [-7.63, 5.73, 5.5], [0.006, 5.73, 5.5], [-3.812, 5.73, 5.5], [-7.63, 9.548, 5.5], [0.006, 1.912, 5.5], [-5.715, 7.629, 5.5], [-1.897, 3.811, 5.5], [-5.715, 3.811, 5.5], [-9.533, 7.629, 5.5], [1.92, 3.811, 5.5], [0.322, 1.687, 18.264], [2.231, 3.597, 18.263], [-0.307, 4.23, 18.298], [-2.222, 2.328, 18.229], [-2.844, 4.882, 18.252], [-0.96, 6.764, 18.258], [-5.4, 5.504, 18.219], [-3.49, 7.414, 18.301], [-6.028, 8.057, 18.259], [-7.954, 6.129, 18.261], [-8.586, 8.69, 18.254], [-6.669, 10.591, 18.266], [0.769, 3.155, 20.379], [-1.143, 1.249, 20.351], [0.139, 5.711, 20.367], [-1.787, 3.786, 20.363], [-2.411, 6.335, 20.388], [-4.326, 4.435, 20.33], [-4.968, 6.967, 20.362], [-6.86, 5.075, 20.366], [-5.593, 9.518, 20.376], [-7.509, 7.616, 20.348], [-8.139, 10.158, 20.367], [-10.051, 8.245, 20.367], [0.329, 1.686, 22.537], [2.238, 3.595, 22.537], [-0.308, 4.231, 22.537], [-2.217, 2.322, 22.537], [-2.853, 4.868, 22.537], [-0.944, 6.777, 22.537], [-5.398, 5.504, 22.537], [-3.489, 7.413, 22.537], [-6.034, 8.049, 22.537], [-7.943, 6.14, 22.537], [-8.58, 8.686, 22.537], [-6.671, 10.594, 22.537], [0.753, 3.171, 24.665], [-1.156, 1.262, 24.665], [0.116, 5.716, 24.665], [-1.792, 3.807, 24.665], [-2.429, 6.352, 24.665], [-4.338, 4.443, 24.665], [-4.974, 6.989, 24.665], [-6.883, 5.08, 24.665], [-5.61, 9.534, 24.665], [-7.519, 7.625, 24.665], [-8.156, 10.17, 24.665], [-10.064, 8.261, 24.665]]}, "structure_relaxed_by_DFT": {"cell_angstrom": [[3.818, 3.818, 0.0], [-11.453, 7.636, 0.0], [0.0, 0.0, 30.165]], "elements": ["Sr", "Sr", "Sr", "Sr", "Sr", "O", "O", "O", "O", "O", "V", "V", "V", "V", "V", "O", "O", "O", "O", "O", "O", "O", "O", "O", "O", "Sr", "Sr", "Sr", "Sr", "Sr", "O", "O", "O", "O", "O", "V", "V", "V", "V", "V", "O", "O", "O", "O", "O", "O", "O", "O", "O", "O", "Sr", "Sr", "Sr", "Sr", "Sr", "O", "O", "O", "O", "O", "V", "V", "V", "V", "V", "O", "O", "O", "O", "O", "O", "O", "O", "O", "O", "Ru", "Ru", "Ru", "Ru", "Ru", "Ru", "Ru", "Ru", "Ru", "Ru", "Ru", "Ru", "Ru", "Ru", "Ru", "Ru", "Ru", "Ru", "Ru", "Ru", "Ru", "Ru", "Ru", "Ru", "Ru", "Ru", "Ru", "Ru", "Ru", "Ru", "Ru", "Ru", "Ru", "Ru", "Ru", "Ru", "Ru", "Ru", "Ru", "Ru", "Ru", "Ru", "Ru", "Ru", "Ru", "Ru", "Ru", "Ru"], "positions_angstrom": [[-7.633, 7.633, 15.04], [-3.819, 3.818, 15.039], [-3.815, 7.633, 15.049], [-7.637, 11.454, 15.041], [-0.002, 3.82, 15.048], [-5.717, 5.722, 14.962], [-1.916, 1.92, 14.961], [-1.912, 5.724, 14.952], [-5.726, 9.541, 14.957], [-9.544, 9.544, 14.959], [-5.725, 5.726, 13.176], [-1.91, 1.91, 13.176], [-1.91, 5.726, 13.174], [-5.726, 9.544, 13.176], [-9.545, 9.545, 13.177], [-7.634, 5.727, 13.124], [-0.001, 5.727, 13.118], [-3.818, 5.726, 13.115], [-7.636, 9.544, 13.12], [-0.001, 1.909, 13.124], [-5.726, 7.634, 13.122], [-1.91, 3.818, 13.115], [-5.726, 3.817, 13.119], [-9.545, 7.635, 13.121], [1.909, 3.819, 13.125], [-7.636, 7.635, 11.217], [-3.818, 3.818, 11.215], [-3.818, 7.636, 11.217], [-0.0, -0.0, 11.217], [0.0, 3.818, 11.217], [-5.728, 5.727, 11.218], [-1.908, 1.907, 11.219], [-1.909, 5.728, 11.215], [-5.726, 9.544, 11.218], [1.908, 1.91, 11.218], [-5.727, 5.727, 9.314], [-1.909, 1.909, 9.314], [-1.909, 5.727, 9.314], [-5.727, 9.545, 9.314], [1.909, 1.909, 9.314], [-7.636, 5.727, 9.314], [0.0, 5.727, 9.314], [-3.818, 5.727, 9.314], [-7.636, 9.545, 9.314], [0.0, 1.909, 9.314], [-5.727, 7.636, 9.314], [-1.909, 3.818, 9.314], [-5.727, 3.818, 9.314], [-9.545, 7.636, 9.314], [1.909, 3.818, 9.314], [-7.633, 7.635, 7.322], [-3.815, 3.817, 7.322], [-3.815, 7.635, 7.322], [-11.451, 7.635, 7.322], [0.003, 3.817, 7.322], [-5.725, 5.724, 7.396], [-1.907, 1.906, 7.396], [-1.907, 5.724, 7.396], [-5.725, 9.542, 7.396], [-9.543, 9.542, 7.396], [-5.725, 5.73, 5.61], [-1.907, 1.912, 5.61], [-1.907, 5.73, 5.61], [-5.725, 9.548, 5.61], [1.911, 1.912, 5.61], [-7.63, 5.73, 5.5], [0.006, 5.73, 5.5], [-3.812, 5.73, 5.5], [-7.63, 9.548, 5.5], [0.006, 1.912, 5.5], [-5.715, 7.629, 5.5], [-1.897, 3.811, 5.5], [-5.715, 3.811, 5.5], [-9.533, 7.629, 5.5], [1.92, 3.811, 5.5], [0.329, 1.69, 18.274], [2.229, 3.591, 18.276], [-0.31, 4.231, 18.294], [-2.219, 2.32, 18.243], [-2.848, 4.877, 18.266], [-0.958, 6.768, 18.271], [-5.404, 5.505, 18.238], [-3.493, 7.414, 18.295], [-6.034, 8.054, 18.272], [-7.953, 6.136, 18.275], [-8.585, 8.687, 18.271], [-6.673, 10.593, 18.276], [0.764, 3.156, 20.374], [-1.143, 1.247, 20.349], [0.131, 5.705, 20.362], [-1.785, 3.789, 20.359], [-2.416, 6.336, 20.379], [-4.326, 4.43, 20.336], [-4.965, 6.972, 20.36], [-6.87, 5.067, 20.362], [-5.597, 9.517, 20.37], [-7.509, 7.612, 20.352], [-8.142, 10.158, 20.364], [-10.055, 8.244, 20.363], [0.326, 1.683, 22.504], [2.235, 3.592, 22.504], [-0.311, 4.228, 22.504], [-2.22, 2.319, 22.504], [-2.856, 4.864, 22.504], [-0.947, 6.773, 22.504], [-5.401, 5.501, 22.504], [-3.492, 7.41, 22.504], [-6.037, 8.046, 22.504], [-7.946, 6.137, 22.504], [-8.582, 8.682, 22.504], [-6.674, 10.591, 22.504], [0.75, 3.168, 24.632], [-1.159, 1.259, 24.632], [0.114, 5.713, 24.632], [-1.795, 3.804, 24.632], [-2.432, 6.349, 24.632], [-4.341, 4.44, 24.632], [-4.977, 6.986, 24.632], [-6.886, 5.076, 24.632], [-5.613, 9.531, 24.632], [-7.522, 7.622, 24.632], [-8.158, 10.167, 24.632], [-10.067, 8.258, 24.632]]}, "run_times": ["search of a film's placings with PET-MAD (123 atoms): 93 s on 16 vCPUs (AMD EPYC).", "r²SCAN+rVV10 relaxation of a slab, 5 runs (48 to 123 atoms): 83 to 380 s each on 16 vCPUs (AMD EPYC, Intel Xeon).", "r²SCAN+rVV10 relaxation of a joined cell (123 atoms): 365 s on 16 vCPUs (Intel Xeon).", "r²SCAN+rVV10 relaxation of a bare slab, 2 runs (75 atoms): 96 to 424 s each on 16 vCPUs (AMD EPYC, Intel Xeon).", "r²SCAN+rVV10 relaxation of a bare film in the DFT code, 2 runs (48 atoms): 205 to 264 s each on 16 vCPUs (Intel Xeon)."]}